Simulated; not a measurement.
{"formula": "KCoTeO6", "space_group": "P312", "property": "band gap", "method": {"name": "HSE06, without phonons or spin–orbit coupling, but for the values that name the coupling", "program": "dft", "known_error": "In our tests on 44 magnetic insulators of 3d metals, HSE06 missed the measured gap, mostly an edge of absorption, by 0.7 eV on average, and was usually too wide."}, "notes": ["HSE06's band edges were sought on its k-mesh, at points where the ground state's bands lie at or near their edges, and where its own levels pointed to a narrower gap. So a place that symmetry doesn't fix is usually taken from those bands, and is only rough.", "That is with the moments along c, and is only an estimate, since a magnet's band edges may be other states in the two methods.", "Coordinates of k are in the reciprocal axes of the conventional cell.", "The remaining notes are on the crystal's structure and ground state.", "r²SCAN+U can choose the wrong magnetic order, or give one to a crystal that really has none."], "caution": "The crystal's structure or ground state is in some doubt; see the notes after the results.", "values": {"band_gap_eV": 2.18, "gap_type": "direct", "valence_top_at": "near k = (0.67, −0.33, 0.33)", "conduction_bottom_at": "near k = (0.67, −0.33, 0.33)", "least_direct_gap_eV": 2.18, "band_gap_with_spin_orbit_eV": 2.1, "sizes_of_the_largest_moments_within_atomic_spheres_μB": {"Co": 1.7}}, "structure": {"cell": {"a": 5.026, "c": 6.01}, "sites": [["K", "1a", 0, 0, 0], ["Co", "1d", "1/3", "2/3", 0.5], ["Te", "1f", "2/3", "1/3", 0.5], ["O", "6l", 0.0113, 0.3931, 0.3213]], "relaxed_in": "r²SCAN+U (U = 2.3 eV on Co)", "starting_structure": "a calculated one from the Alexandria database"}, "ground_state": {"method": "r²SCAN+U", "program": "dft", "energy_above_hull_meV_per_atom": 103, "band_gap_eV": 0.96, "band_gap_with_spin_orbit_eV": 0.88, "magnetic_order": "ferromagnetic", "kind_of_order_is_decided_in_this_method": false}, "notes_on_the_results": {"notes": ["Both edges belong to the minority spin.", "The gap with spin–orbit coupling is HSE06's, less the 0.08 eV that the coupling takes from the gap in r²SCAN+U on this structure.", "The remaining notes are on the crystal's structure and ground state.", "The magnetic order is undecided, since the lowest states are too close to rank with confidence.", "The gap depends on the order: in r²SCAN+U and on the same k-points, another state, with opposed spins and no net moment, has a gap that is 0.07 eV wider."]}, "run_times": {"this_property": ["HSE06 single point with band energies (9 atoms, 4×4×4 k-mesh, bands at 2 k-points, spin-polarised): 34 s on 16 vCPUs (Intel Xeon)."]}}